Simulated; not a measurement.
{"material": "amorphous Fe₇₆Y₁₀Co₈B₆", "nominal_atomic_percent": {"B": 6.0, "Co": 8.0, "Fe": 76.0, "Y": 10.0}, "how_its_cells_were_made": "The learned potential PET-OMat-S 1.0 cooled 4 melts of about 100 atoms (starting temperature 3200 to 3800 K) at 89 to 100 K/ps, with its pressure corrected to DFT's, to 45% of their starting temperature, and then to 300 K in a few ps. VASP, in r²SCAN at one k-point, with collinear spin from a ferromagnetic start, then relaxed each glass's atoms and volume at 0 K. So fast a quench leaves more disorder than a real glass has, and the composition may really crystallise or unmix.", "cell": "Number 3 of 3. One cell's values scatter about the glass's.", "atoms_in_the_cell": {"B": 6, "Co": 8, "Fe": 76, "Y": 10}, "structure": {"method": "A learned potential's quench, relaxed in r²SCAN by VASP.", "cubic_cell_side_angstrom": 10.997, "positions_angstrom": {"B": [[8.07, 8.97, 3.87], [9.38, 5.54, 0.32], [7.36, 0.33, 10.91], [7.45, 4.0, 8.61], [9.98, 2.4, 6.49], [6.16, 4.84, 1.5]], "Co": [[0.04, 10.97, 1.85], [8.23, 2.23, 3.31], [0.15, 6.41, 0.94], [2.33, 3.03, 8.06], [7.84, 10.3, 7.31], [4.81, 0.35, 4.65], [7.09, 4.58, 3.32], [2.11, 4.71, 0.47]], "Fe": [[8.41, 5.54, 5.11], [10.82, 1.32, 10.92], [8.21, 5.87, 9.54], [1.56, 8.06, 5.13], [8.89, 0.62, 9.49], [2.19, 8.96, 7.49], [6.96, 10.6, 4.64], [1.24, 6.77, 7.03], [9.13, 10.23, 0.58], [9.16, 7.72, 10.94], [6.28, 2.75, 1.63], [7.72, 8.03, 5.95], [2.28, 9.02, 2.63], [10.52, 1.08, 4.68], [5.55, 9.78, 6.68], [6.07, 7.52, 10.53], [3.83, 7.57, 6.71], [6.05, 2.3, 4.05], [0.09, 9.59, 3.85], [9.7, 6.44, 6.96], [1.12, 3.26, 4.44], [5.44, 6.75, 2.38], [4.46, 1.24, 2.25], [5.79, 8.54, 4.37], [4.26, 8.36, 1.0], [7.47, 9.43, 9.92], [7.39, 5.79, 7.36], [4.65, 9.88, 2.78], [1.06, 1.8, 6.43], [7.03, 8.91, 1.79], [10.72, 3.9, 0.72], [7.54, 6.36, 1.12], [5.56, 3.17, 8.12], [10.03, 0.4, 7.15], [5.24, 5.69, 8.58], [3.04, 5.29, 7.32], [8.31, 1.36, 5.5], [0.48, 8.74, 1.01], [0.76, 4.22, 6.69], [7.05, 2.3, 10.15], [6.09, 1.26, 6.51], [3.53, 9.53, 5.29], [6.39, 4.56, 10.39], [8.92, 10.88, 3.05], [3.38, 4.53, 9.5], [8.58, 8.04, 8.35], [4.76, 9.33, 9.2], [9.47, 8.32, 2.26], [6.28, 0.32, 8.85], [1.7, 2.41, 1.49], [6.23, 7.86, 7.94], [9.09, 3.47, 9.93], [8.72, 1.65, 0.94], [0.67, 7.17, 3.09], [10.6, 8.56, 6.64], [10.72, 2.31, 8.5], [0.96, 4.75, 2.66], [10.51, 2.39, 2.56], [9.18, 4.15, 7.33], [9.21, 10.0, 5.36], [9.55, 5.62, 2.67], [4.53, 5.7, 0.36], [0.97, 10.4, 6.06], [8.06, 2.05, 7.85], [9.7, 7.62, 4.57], [2.34, 5.6, 4.87], [5.53, 10.37, 0.27], [9.66, 3.53, 4.74], [6.76, 0.46, 2.02], [10.95, 5.64, 4.93], [1.47, 2.82, 10.14], [8.22, 4.01, 1.19], [2.62, 6.63, 1.74], [7.19, 3.52, 5.93], [3.57, 7.51, 3.83], [7.57, 7.05, 3.47]], "Y": [[2.17, 0.7, 3.76], [2.55, 10.71, 0.31], [0.19, 5.41, 9.28], [5.48, 5.86, 5.35], [3.34, 0.46, 7.78], [3.77, 2.99, 5.78], [10.89, 9.57, 9.23], [2.79, 7.35, 9.79], [4.3, 2.34, 10.68], [3.87, 4.14, 2.72]]}}, "density": {"method": "The volume that VASP's r²SCAN gave after the learned potential's quench.", "known_error": "Against 31 measured amorphous metals it was 3% high on average, and its root-mean-square error in a change was 9%.", "g_per_cm3": 7.08}}